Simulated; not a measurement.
{"formula": "Pd6Ag5Sb", "space_group": "Immm", "property": "orbital make-up of the electronic states", "method": {"name": "r²SCAN, with Löwdin's projections of the states", "program": "our DFT code", "known_error": "In our tests on 61 crystals, our DFT code and VASP agreed within 0.05 eV on a centre and 1 point on a share nine times in ten, but another choice of orbitals often changes a share by 10 to 60% of itself, and typically moves a centre by 0.1 eV, or by 0.3 for an early metal's d and 0.7 for a metal's p."}, "notes": ["Our DFT code projects the states on free atoms' orbitals, made orthogonal by Löwdin's method, and our own script averages over energy, so counts and shares are approximate.", "A shell's centre is the mean energy of the middle 80% of its filled states, over all its element's atoms, and its marks are the means around their 10% and 90% points. Its count includes its share of the bonds, so a formally empty shell has one too.", "Energies are from the Fermi level, and states are counted down to −12 eV, or −17 for Sb 5s and Sb 5p. A shell may have gaps between its marks, so its centre is a mean and needn't be a level. Weight in a distant band can pull a mark far out, and the centre too.", "Densities of states are of both spins, and are converged to about 5%, except beside narrow peaks and in dips. Those at the Fermi level are averaged over about 0.1 eV, so beside a steep edge they take in its tail.", "The rest of the states lies in shells that aren't named, such as most elements' outer s, or in no orbital, as between the atoms. Most metals' empty p shells aren't projected on, so their neighbours' counts and shares take in part of that weight.", "These states are calculated without spin–orbit coupling, which would split Sb 5p."], "values": {"filled_shells": {"Pd 4d": {"electrons_per_atom": 9.5, "centre_eV": -2.53, "lower_mark_eV": -4.9, "upper_mark_eV": -1.2}, "Ag 4d": {"electrons_per_atom": 9.8, "centre_eV": -4.34, "lower_mark_eV": -5.4, "upper_mark_eV": -2.2}, "Sb 5s": {"electrons_per_atom": 1.5, "centre_eV": -10.4, "lower_mark_eV": -11.3, "upper_mark_eV": -2.8}, "Sb 5p": {"electrons_per_atom": 3.2, "centre_eV": -4.78, "lower_mark_eV": -6.4, "upper_mark_eV": -1.0}}, "states_at_the_fermi_level_per_eV_per_atom": 0.26, "mean_states_per_eV_per_atom_in_ranges_from_the_fermi_level": {"−1.5 to 0 eV": 0.87, "−0.3 to 0 eV": 0.27, "0 to 0.3 eV": 0.24, "0 to 1.5 eV": 0.29}, "shares_at_the_fermi_level_percent": {"Pd 4d": 40, "Sb 5p": 15, "Ag 4d": 8, "Sb 5s": 2, "the rest": 35}, "states_at_the_fermi_level_per_eV_per_atom_of_its_element": {"Pd 4d": 0.21, "Ag 4d": 0.053, "Sb 5s": 0.074, "Sb 5p": 0.47}}, "structure": {"cell": {"a": 4.306, "b": 7.183, "c": 12.705}, "sites": [["Pd", "4g", 0, 0.2744, 0], ["Pd", "8l", 0, 0.2357, 0.3393], ["Ag", "2b", 0, 0.5, 0.5], ["Ag", "4i", 0, 0, 0.1594], ["Ag", "4j", 0.5, 0, 0.3142], ["Sb", "2c", 0.5, 0.5, 0]], "relaxed_in": "r²SCAN", "starting_structure": "a calculated one from the Alexandria database"}, "ground_state": {"method": "r²SCAN", "program": "our DFT code", "energy_above_hull_meV_per_atom": 0, "magnetic_order": "none"}, "notes_on_the_results": {"notes": ["Within 1.5 eV of the Fermi level the density of states, per eV and atom and averaged over about 0.1 eV, is highest (2.20) at −1.40 eV. Within 1.5 eV of the Fermi level it is lowest (0.24) at +0.15 eV."]}, "run_times": {"this_property": ["Our DFT code, r²SCAN single point with density of states (12 atoms, 9×9×9 k-mesh, 16×16×16 k-mesh for the density of states): 84 s on 16 vCPUs (AMD EPYC)."]}}